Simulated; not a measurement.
{"material": "MoPt2", "structure_type": "space group Immm", "space_group": "Immm (71)", "method": "Plane-wave PAW DFT, on a perfect, fully ordered crystal. r²SCAN, PBEsol and RPBE each relaxed it at 0 K within its space group, and searched its primitive cell for a lower electronic or magnetic state. Each keeps its own lattice. The main method is r²SCAN, whose lattice and moments any further method takes, with no such search. Spin–orbit coupling is left out unless it's named. Each film or square line is a flawless single crystal at 295 K, with the bulk's bands, and with walls that are assumed to scatter every electron diffusely. Grain boundaries, liners, surface states and confinement are left out, so the narrowest widths only show that model's limit. It's solved in the relaxation-time approximation, in which each state takes the transport time of the nearest patch of the Fermi surface in the bulk's full Boltzmann solution for scattering by phonons. A mean is over 192 evenly spread orientations, as for long grains in series.", "lab_check": "This model passed its lab check on elemental metals' films. With diffuse faces the main method differed from 16 measured rises in resistivity of thin single-crystal films, of 6 elemental metals and nearly all from one laboratory, by 39% on average (12 too low), where our limit for passing is 50%, and gave about half of the one magnet's. It differed from 12 less certain values by a factor of 1.5 on average. An earlier study of this model missed a stricter limit on more films. Lines are unchecked. No compound has a firm check.", "conventional_cell_by_method": {"r²SCAN": {"a_A": 2.76, "b_A": 3.9544, "c_A": 8.3083}, "PBEsol": {"a_A": 2.746, "b_A": 3.9318, "c_A": 8.2628}, "RPBE": {"a_A": 2.794, "b_A": 3.9914, "c_A": 8.4025}}, "primitive_cell_in_r²SCAN": {"vectors_A": [[-1.38, 1.9772, 4.1542], [1.38, -1.9772, 4.1542], [1.38, 1.9772, -4.1542]], "fractional_sites": [["Mo", 0.0, 0.0, 0.0], ["Pt", 0.3367, 0.3367, 0.0], ["Pt", 0.6633, 0.6633, 0.0]]}, "doubts": ["Some of these results are doubtful; see the notes after them."], "largest_difference_from_a_fuller_solution_on_the_Cartesian_axes_at_5_to_20_nm_percent": {"PBEsol": 4.9}, "widths_nm": [2, 3, 4, 5, 7, 10, 15, 20, 30, 50], "mean_resistivity_uohm_cm": {"PBEsol": {"bulk": 17.0, "film": [42.4, 34.7, 30.6, 28.0, 24.9, 22.5, 20.6, 19.6, 18.7, 18.0], "line": [70.8, 53.2, 44.3, 38.9, 32.6, 27.8, 24.1, 22.2, 20.4, 19.0]}}, "least_and_most_of_the_orientations_tried_in_PBEsol_uohm_cm": {"film": {"5 nm": [11.4, 42.7], "10 nm": [9.84, 33.9], "20 nm": [9.06, 29.2]}, "line": {"5 nm": [15.5, 61.2], "10 nm": [11.9, 42.5], "20 nm": [10.1, 33.3]}}, "by_top_face_in_PBEsol_uohm_cm": {"(001), with the current along [100]": {"film": {"5 nm": 11.4, "10 nm": 9.84, "20 nm": 9.06}, "line": {"5 nm": 15.5, "10 nm": 11.9, "20 nm": 10.1}}, "(001), with the current at right angles to [100]": {"film": {"5 nm": 26.9, "10 nm": 22.2, "20 nm": 19.8}, "line": {"5 nm": 42.1, "10 nm": 29.5, "20 nm": 23.2}}, "(100), with the current along [010]": {"film": {"5 nm": 31.8, "10 nm": 24.6, "20 nm": 20.9}, "line": {"5 nm": 42.1, "10 nm": 29.4, "20 nm": 23.2}}, "(100), with the current at right angles to [010]": {"film": {"5 nm": 42.2, "10 nm": 33.6, "20 nm": 29.1}, "line": {"5 nm": 61.2, "10 nm": 42.5, "20 nm": 33.3}}, "(010), with the current along [100]": {"film": {"5 nm": 12.7, "10 nm": 10.5, "20 nm": 9.4}, "line": {"5 nm": 15.5, "10 nm": 11.9, "20 nm": 10.1}}, "(010), with the current at right angles to [100]": {"film": {"5 nm": 42.7, "10 nm": 33.9, "20 nm": 29.2}, "line": {"5 nm": 61.1, "10 nm": 42.5, "20 nm": 33.3}}, "(110), with the current along [1-11]": {"film": {"5 nm": 38.2, "10 nm": 30.2, "20 nm": 26.1}, "line": {"5 nm": 52.7, "10 nm": 37.2, "20 nm": 29.5}}, "(110), with the current at right angles to [1-11]": {"film": {"5 nm": 29.2, "10 nm": 23.3, "20 nm": 20.1}, "line": {"5 nm": 38.5, "10 nm": 27.8, "20 nm": 22.4}}, "(101), with the current along [010]": {"film": {"5 nm": 31.8, "10 nm": 24.6, "20 nm": 20.9}, "line": {"5 nm": 42.1, "10 nm": 29.5, "20 nm": 23.2}}, "(101), with the current at right angles to [010]": {"film": {"5 nm": 41.1, "10 nm": 32.0, "20 nm": 27.5}, "line": {"5 nm": 57.2, "10 nm": 39.9, "20 nm": 31.3}}, "(011), with the current along [100]": {"film": {"5 nm": 12.5, "10 nm": 10.4, "20 nm": 9.34}, "line": {"5 nm": 15.5, "10 nm": 11.9, "20 nm": 10.1}}, "(011), with the current at right angles to [100]": {"film": {"5 nm": 37.7, "10 nm": 30.7, "20 nm": 27.1}, "line": {"5 nm": 54.9, "10 nm": 38.9, "20 nm": 30.9}}, "(111), with the current along [1-10]": {"film": {"5 nm": 24.6, "10 nm": 19.7, "20 nm": 17.1}, "line": {"5 nm": 32.4, "10 nm": 23.4, "20 nm": 18.8}}, "(111), with the current at right angles to [1-10]": {"film": {"5 nm": 40.8, "10 nm": 32.5, "20 nm": 28.1}, "line": {"5 nm": 58.6, "10 nm": 40.8, "20 nm": 32.0}}}, "no_result": {"r²SCAN": "Its harmonic phonons have imaginary modes, of up to 11i meV, beside which the resistivity has no converged value. With any such modes left out, the bulk's mean came to 16 µΩ cm at 295 K, which may be far off.", "RPBE": "Its harmonic phonons have imaginary modes, of up to 6.1i meV, beside which the resistivity has no converged value. With any such modes left out, the bulk's mean came to 19.1 µΩ cm at 295 K, which may be far off.", "r²SCAN with spin–orbit coupling": "Its harmonic phonons have imaginary modes, of up to 9.1i meV, beside which the resistivity has no converged value. With any such modes left out, the bulk's mean came to 20.1 µΩ cm at 295 K, which may be far off."}, "mean_resistivity_of_a_10_nm_line": {"over_copper's_in_the_same_functional": {"PBEsol": 3.46}}, "mean_resistivity_of_a_5_nm_line": {"over_copper's_in_the_same_functional": {"PBEsol": 2.71}}, "notes_on_the_results": {"doubts": ["Its lattice has imaginary harmonic phonons at 295 K in r²SCAN, RPBE and r²SCAN with spin–orbit coupling, of up to 11i meV. Whether the real crystal keeps this structure wasn't calculated."]}, "run_times": ["r²SCAN relaxation of the crystal, with a search for lower electronic states, in the DFT code (3 atoms): 952 s on 32 vCPUs (Intel Xeon).", "PBEsol relaxation of the crystal, with a search for lower electronic states, in the DFT code (3 atoms): 328 s on 32 vCPUs (Intel Xeon).", "RPBE relaxation of the crystal, with a search for lower electronic states, in the DFT code (3 atoms): 221 s on 32 vCPUs (AMD EPYC).", "r²SCAN phonons and phonon-limited resistivity, in the DFT code (3 atoms): 6,474 s on 32 vCPUs (AMD EPYC 9755).", "PBEsol phonons and phonon-limited resistivity, in the DFT code (3 atoms): 240 s on one H100.", "RPBE phonons and phonon-limited resistivity, in the DFT code (3 atoms): 1,089 s on 32 vCPUs (AMD EPYC).", "r²SCAN with spin–orbit coupling phonons and phonon-limited resistivity, in the DFT code (3 atoms): 32,954 s on 32 vCPUs (Intel Xeon)."]}